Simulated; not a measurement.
{"film": "amorphous In–Ga oxide (In:Ga = 1:2)", "defect": "one H in an oxygen vacancy", "method": "Plane-wave PAW DFT in VASP 6.6.1, with the potentials In_d, Ga_d_GW, Zn, O and H, at 450 eV, in a periodic amorphous cell of about 72 metal atoms, made self-consistent at the one k-point (¼, ¼, ¼). Each run begins with a rough one in PBEsol, which in a charged cell gives a BRMIX warning, as it starts from neutral atoms. Every run is a single point at a structure that r²SCAN relaxed in our DFT code, in a cell that a learned potential had quenched. A defect's structure is a minimum from a search about one site. It needn't be the lowest there, nor its charge the stable one. The cell has one defect for about 100 O, and a uniform background cancels any charge. Its O are matched to the perfect film's by the least movement, which also names any vacant site, and a distance from the defect is from the nearest of that site and its H. r²SCAN and LAK are meta-GGAs, and HSE06 is a screened hybrid. A quadrupole coupling, as NMR sees it, is C_Q = eQV_zz/h, where V_zz is the largest principal value in size of the electric field gradient at the nucleus, with the atoms at rest and no spin. η is that tensor's asymmetry, from 0 to 1, and near 1 the sign of C_Q means little. Q is 2.85783 for ²H, −25.58 for ¹⁷O, 772 for ¹¹⁵In, 107 for ⁷¹Ga and 122 for ⁶⁷Zn, in mb (Pyykkö, Mol. Phys. 116, 1328, 2018), the last good to 8%. The cores are frozen, so their polarisation is left out. The atoms described are any H, any hydroxyl's O, the nearest metal to any H on metal and, where electrons are trapped, the nearby metal or pair of metals whose spheres gain most s electrons in r²SCAN. Beside an H, those must also match the metals that hold the electrons in our DFT code. If that leaves no O or no metal, the most changed one is added, which is that within 4 Å whose 1s level the defect moves most, up or down. In, Ga and Zn count as bonded to O within 2.65, 2.35 and 2.5 Å, and to H within 2.45, 2.2 and 2.25, and H to O within 1.3.", "film's_making": "The film is modelled by 8 cubic, periodic and stoichiometric cells of 180 atoms, with no surface and no hydrogen of their own. A learned potential cooled each from a melt, at 10 K/ps from 1,900 to 700 K, at no pressure. r²SCAN relaxed the cells to zero pressure, though a cube keeps a shear stress of about 1 GPa, and aged them: it put a vacancy (neutral, and +2) or a proton at each O, or a hydride beside each metal atom, relaxed, undid that and relaxed again, and kept any form that was over 0.04 eV lower with no O–O or metal–metal bond. A wider search can still find lower ones. A sputtered or ALD film isn't made so, and its structure may differ.", "known_errors": "Against PySCF's r²SCAN with all electrons in 11 small molecules, the gradients at In, Ga and Zn were on average 10 to 12% too small with the usual potentials, and 2 to 4% with semicore ones, which free the next s and p shells. With either they were about 4% too small at O, and 3% too large at H. In four cells of amorphous InGaZnO₄, semicore potentials raised In's by 10%, Ga's by 9% and Zn's by 4%. No value here is corrected for that. In five defects' cells with the usual potentials, a cutoff of 600 eV or four k-points moved an element's in r²SCAN by under 1% on average. No larger cell was tried, and no second code has repeated a film.", "lab_check": "Against seven measured couplings of Zn, Ga and O in crystalline oxides and hydroxides, r²SCAN's median miss was 20%, which misses our bar of 15%, LAK's 20% and HSE06's 18%. r²SCAN's were 20 to 26% too small at three Ga, 43% at the one Zn, and up to 17% too large at three O. With semicore potentials, which we tried afterwards, its median miss was 18%. We found none at In or H, or in a film.", "series": "Quadrupole couplings: single H atoms in oxygen vacancies in amorphous In–Ga oxide (In:Ga = 1:2)", "cell": {"name": "cell 5, site 80", "atoms_with_no_defect": "In24 Ga48 O108", "side_Å": 13.04, "film's_density_g/cm³": 5.82}, "charge": "+1", "hydrogen_is": "H on metal", "metals_about_the_vacant_site_in_the_perfect_film": "In3Ga", "atoms_within_4_Å_of_the_defect_or_described_below,_by_their_numbers_in_this_cell,_xyz_in_Å": "the vacant site: -0.23 0.16 -0.02; H 179: 0.00 0.00 0.00; Ga 41: 1.04 0.05 1.35; In 20: 0.89 0.50 -1.77; O 136: -2.32 0.40 -0.45; In 9: -1.62 -1.58 -0.59; O 147: 2.40 0.02 -0.13; O 152: -0.50 0.92 2.27; In 17: -2.00 1.92 0.95; O 167: 0.00 -1.81 -1.99; O 134: 1.47 -1.66 1.88; O 156: 1.57 2.44 -0.99; O 81: -0.82 1.18 -2.86; O 122: -0.78 -3.11 0.54; O 83: -0.31 3.26 1.06; O 158: 2.06 1.48 2.21; In 16: -2.83 0.66 -2.48; Ga 70: 0.70 2.76 2.53; In 2: 3.36 -1.79 0.34; O 90: -3.34 -1.99 0.59; Ga 61: 0.58 3.90 -0.49; O 159: -2.63 -1.52 -2.57; Ga 39: 0.46 -3.36 1.96; Ga 31: 1.36 -3.19 -1.82; In 19: 3.47 1.90 -0.28", "nuclei": [{"nucleus": "²H of atom 179", "is": "an H on metal", "neighbours_(and_how_many_O_each_metal_has)": "Ga at 1.71 Å (4 O), In at 2.04 Å (5 O), In at 2.34 Å (5 O); nearest O at 2.40 and 2.41 Å", "C_Q_MHz": {"r²SCAN": 0.043, "LAK": 0.045, "HSE06": 0.045}, "η": {"r²SCAN": 0.67, "LAK": 0.67, "HSE06": 0.67}}, {"nucleus": "¹⁷O of atom 167", "is": "the most changed O within 4 Å", "neighbours_(and_how_many_O_each_metal_has)": "Ga at 1.95 Å (5 O), Ga at 1.99 Å (5 O), In at 2.15 Å (5 O), In at 2.49 Å (5 O)", "from_the_defect_Å": 2.69, "in_the_perfect_film": "Ga at 1.91 Å (5 O), Ga at 1.94 Å (5 O), In at 2.15 Å (6 O)", "moved_from_there_Å": 0.13, "in_the_perfect_film_in_r²SCAN": {"C_Q_MHz": 3.38, "η": 0.84}, "C_Q_MHz": {"r²SCAN": 2.34, "LAK": 2.32, "HSE06": -2.37}, "η": {"r²SCAN": 0.97, "LAK": 0.92, "HSE06": 0.99}}, {"nucleus": "⁷¹Ga of atom 41", "is": "the nearest metal to an H on metal", "neighbours": "O at 1.84, 1.95, 1.99 and 2.02 Å; H at 1.71 Å; nearest metal Ga at 2.97 Å", "from_the_defect_Å": 1.71, "in_the_perfect_film": "O at 1.85, 1.87, 1.96, 2.02 and 2.06 Å; nearest metal Ga at 2.94 Å", "moved_from_there_Å": 0.03, "in_the_perfect_film_in_r²SCAN": {"C_Q_MHz": 11.1, "η": 0.86}, "C_Q_MHz": {"r²SCAN": -7.3, "LAK": -7.3, "HSE06": -8.0}, "η": {"r²SCAN": 0.63, "LAK": 0.68, "HSE06": 0.55}}], "other_atoms_within_4_Å": {"columns": "the atom (and its neighbours), its distance from the defect in Å, C_Q in MHz in the perfect film in r²SCAN, the same here in r²SCAN, LAK and HSE06, and η here in r²SCAN", "rows": ["In 20 (5 O and 1 H, was 5 O) 2.04 -287 184 182 193 0.41", "O 136 (In3, was In3Ga) 2.15 2.25 4.77 4.48 5.02 0.52", "In 9 (5 O and 1 H, was 6 O) 2.31 205 323 321 337 0.30", "O 147 (In3Ga) 2.41 2.05 -1.77 -1.60 -1.95 0.86", "O 152 (In2Ga2) 2.43 2.44 3.01 2.85 3.16 0.67", "In 17 (5 O, was 6 O) 2.68 282 209 205 219 0.19", "O 134 (InGa3) 2.91 -4.19 -4.12 -3.97 -4.27 0.95", "O 156 (In2Ga) 3.06 5.45 5.83 5.44 6.04 0.45", "O 81 (In3) 3.08 5.25 5.38 4.97 5.67 0.40", "O 122 (InGa2) 3.25 4.43 4.48 4.26 4.65 0.14", "O 83 (InGa2) 3.28 4.06 4.23 3.93 4.44 0.35", "O 158 (Ga3) 3.36 4.57 4.74 4.46 4.94 0.37", "In 16 (5 O) 3.62 193 196 192 206 0.61", "Ga 70 (5 O) 3.76 -15.3 19.0 19.4 19.6 0.66", "In 2 (5 O) 3.82 -89 -64 -64 -67 0.80", "O 90 (InGa3) 3.84 -1.84 -2.67 -2.53 -2.77 0.20", "Ga 61 (4 O) 3.85 -13.6 -14.4 -14.4 -15.1 0.91", "O 159 (In2Ga2) 3.88 3.17 2.92 2.84 2.93 0.96", "Ga 39 (5 O) 3.92 -11.2 -11.4 -11.6 -11.8 0.65", "Ga 31 (5 O) 3.92 22.1 -22.2 -22.4 -22.9 0.99", "In 19 (5 O) 3.96 185 206 204 215 0.74"]}, "run_times": ["r²SCAN ground state, with core levels and field gradients, in VASP, 2 runs (180 atoms): 654 to 662 s each on 16 vCPUs (Intel Xeon).", "LAK ground state, with core levels and field gradients, in VASP (180 atoms): 928 s on 16 vCPUs (AMD EPYC).", "HSE06 ground state, with core levels and field gradients, in VASP (180 atoms): 6,657 s on 16 vCPUs (AMD EPYC)."]}